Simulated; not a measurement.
{"formula": "KCr3(SO4)2(OH)6", "space_group": "R-3m", "property": "lattice thermal conductivity", "of": {"temperature_K": 600}, "method": {"name": "the phonons' Boltzmann equation with three-phonon, four-phonon and isotope scattering but none by spins, and wave-like tunnelling between branches, on forces from r²SCAN+U", "program": "The DFT code, phono3py 4.13 and FourPhonon 1.3, with our own scripts for the force constants", "known_error": "In our tests near 300 K, some in PBEsol, crystals that were too anharmonic for this method or had imaginary modes came out at 0.3 to 4 times the measured value."}, "notes": ["The crystal is taken as perfectly ordered, and any mixing of its elements on one kind of site, as in a solid solution, would usually lower the conductivity, and greatly if their masses differ widely.", "An element's sites are numbered in the order in which the structure lists them.", "Wavevectors q are in the reciprocal axes of the conventional cell.", "The remaining notes are on the crystal's structure and ground state.", "In our tests on oxides, the gap in r²SCAN with a U missed measured ones by 0.5 eV on average, and was about as often too wide as too narrow.", "r²SCAN+U can choose the wrong magnetic order, or give one to a crystal that really has none."], "caution": "Some of these results are doubtful; see the notes after them.", "structure": {"cell": {"a": 7.244, "c": 17.184}, "sites": [["K", "3a", 0, 0, 0], ["Cr", "9d", 0.5, 0, 0.5], ["H", "18h", 0.1358, 0.8642, 0.5557], ["S", "6c", 0, 0, 0.3055], ["O", "6c", 0, 0, 0.3904], ["O", "18h", 0.1119, 0.8881, 0.7232], ["O", "18h", 0.1277, 0.8723, 0.1354]], "relaxed_in": "r²SCAN+U (U = 1 eV on Cr)", "starting_structure": "a calculated one from the Materials Project"}, "values": {"conductivity_W_per_m_K": null}, "ground_state": {"method": "r²SCAN+U", "program": "dft", "energy_above_hull_meV_per_atom": 0, "magnetic_order": "ferrimagnetic", "kind_of_order_is_decided_in_this_method": false}, "notes_on_the_results": {"notes": ["The conductivity isn't settled, since the calculation gives its phonons a mean width of 25.1% of their frequencies, counting none as over 100%, which is too wide for the method, whose limit is 8%. That width may be the method's error, since the crystal has stiff bonds, with phonons up to 3643 cm⁻¹, and where such bonds swing, as in a molecular ion, this method can overstate four-phonon scattering. Without four-phonon scattering, whose calculated rates are unsure once they are so high, the mean width would be 2.5%. The fitted force constants give no imaginary phonon.", "The mesh of phonons is too coarse for it. The solution itself came to 2.22 W/(m K), as a mean over directions. That and the figures below may be far off, and count as no values. In our tests, crystals that were too anharmonic mostly came out at 0.4 to 0.9 times their measured conductivities, but CuI at 4 times. The force constants were fitted to the forces in 54 randomly displaced supercells, with Born charges found by perturbation theory with PBEsol+U, on the crystal as relaxed in that, with a U of 2.8 eV on Cr.", "By direction, the solution came to 2.66 W/(m K) in the plane of a and b, and 1.34 along c. These values by direction aren't settled, since the mesh of phonons is too coarse for them.", "The forces are those of the ferrimagnetic state that was calculated, at 0 K. Its spins then have less symmetry than the crystal, so the fit averages the force constants over their domains, and misses the harmonic forces by 0.6%. Heat that the spins carry is left out, and so is their scattering of phonons. That scattering would lower the lattice's part, above all where the spins are disordered. In our test at 300 K, MnF₂, MnO and MnTe, and NiO and Fe₂O₃ with a U, came out at 0.7 to 1.4 times their measured conductivities, but Cr₂O₃ at 3.4 times.", "The heat capacity is 3.28 MJ/(m³ K). In displacements as large as classical thermal motion's, the cubic forces are 22% of the harmonic ones. The strongest bonds set that figure, which says little of a loosely held atom. Over all the modes, most of which carry little heat, the phonons' widths are on average 25.1% of their frequencies, and would be 2.5% without four-phonon scattering. Four-phonon collisions make 32% of the scattering of those that carry the heat.", "Half of the heat is carried by phonons below 71 cm⁻¹, and nine tenths below 185, in a spectrum that reaches 3643 and whose widest gap runs from 1235 to 3594. Half is carried by free paths of over 15 nm, in modes that hold 0.39% of the heat capacity. Half is carried by phonons that are faster than 3.4 km/s, and half by those that live longer than 3.5 ps. These medians follow whichever modes still carry the heat, so more scattering can raise them.", "By frequency, in steps of 50 cm⁻¹ from zero, the shares of the heat are 36, 45, 7, 2, 1, 1, 1 and 3%, with 4% above 400. By branch, counted from the lowest at each wavevector, the first 6 carry 23, 28, 34, 1, 0 and 0%, and the other 72 together 14%.", "These are the 8 modes with the largest shares of the heat on this mesh of 225 wavevectors, each with its number of equivalent wavevectors, its frequency, speed and lifetime, and their joint share: branch 3 at q = (1/5, 0, 0), ×6, 72 cm⁻¹, 6.0 km/s, 4.8 ps, 11.2%; branch 2 at q = (1/5, 0, 0), ×6, 43 cm⁻¹, 3.5 km/s, 9.3 ps, 7.3%; branch 1 at q = (1/5, 0, 0), ×6, 37 cm⁻¹, 3.5 km/s, 8.2 ps, 6.6%; branch 3 at q = (0, 1/5, 1/3), ×6, 77 cm⁻¹, 5.5 km/s, 3.4 ps, 5.5%; branch 1 at q = (0, 1/5, 1/3), ×6, 41 cm⁻¹, 3.1 km/s, 7.8 ps, 3.9%; branch 1 at q = (1/5, 0, 1/3), ×6, 41 cm⁻¹, 3.1 km/s, 7.2 ps, 3.7%; branch 2 at q = (1/5, 0, 1/3), ×6, 48 cm⁻¹, 3.2 km/s, 6.2 ps, 3.4%; branch 3 at q = (0, 0, 1/3), ×2, 28 cm⁻¹, 4.2 km/s, 13 ps, 2.9%. The modes nearest Γ also stand for the longer waves that the mesh misses, so their shares, and those of the lowest frequencies, depend on the mesh. The four-phonon rates are sampled at random, so the lifetime and share of a mode that is scattered mostly that way can be far off.", "It would be 39% higher without four-phonon scattering, the same with one isotope of each element, and the same by relaxation times, which treat every collision as resisting the flow. Tunnelling between modes gives 39% of it, or 0.87 W/(m K), which is left out of the shares of the heat above. Our own correction for the longest sound waves, which phono3py's mesh samples poorly, gives 13% of the conductivity. In grains of 100 nm, whose walls scatter every phonon, it is 1.99 W/(m K), or 90% as much. That includes 0.87 W/(m K) of tunnelling, which was calculated again with the walls' scattering added to the modes' widths. Of the heat in those grains, tunnelling aside, half is carried below 72 cm⁻¹ and nine tenths below 268, and the lowest three branches carry 82%. Tunnelling isn't calculated again for the mean values without four-phonon scattering and with one isotope of each element, but is held at 0.87 W/(m K).", "By the fitted force constants, the lowest optical mode at Γ is 110 cm⁻¹, moving the atoms mostly perpendicular to c, with 80% of its kinetic energy on K and 10% on O; and the lowest mode of the waves that double the cell, at q = (1/2, 0, 1/2), is 70 cm⁻¹, moving the atoms mostly perpendicular to c, with 43% of its kinetic energy on O (22% on O2 and 20% on O3), 26% on Cr and 24% on K. A mode can be low because its atoms are heavy, so these shares needn't show which atom is held most loosely.", "At 600 K its phonons are strongly damped. Heat then also shifts their frequencies, which is left out, and can change the value by a third or more. The widths and the four-phonon share may be too high, and the conductivity too low, since the crystal has stiff bonds, with phonons up to 3643 cm⁻¹, and where such bonds swing, as in a molecular ion, this method can overstate four-phonon scattering. Hydrogen's zero-point motion is large, and its effect on the force constants is left out. In our test, r²SCAN gave LiH 1.5 times its measured conductivity, and NaH 3 times a pressed pellet's.", "A separate calculation of its harmonic spectrum, by frozen waves, found no imaginary mode at its own wavevectors.", "The remaining notes are on the crystal's structure and ground state.", "The magnetic order is undecided, since the lowest states are too close to rank with confidence.", "The gap depends on the order: in r²SCAN+U and on the same k-points, another state, with opposed spins and no net moment, has a gap that is 0.29 eV wider."]}, "run_times": {"this_property": ["Drawing of randomly displaced supercells: 4 s on 4 vCPUs (AMD EPYC).", "r²SCAN+U single point, 58 runs (spin-polarised): from 10 s (78 atoms, 4 k-points) to 41 s (130 atoms, 6 k-points) on 16 vCPUs (AMD EPYC), summing to 18 min.", "PBEsol+U single point (26 atoms, 50 k-points, spin-polarised): 19 s on 4 vCPUs (AMD EPYC).", "PBEsol+U single point (26 atoms, 144 k-points, spin-polarised): 12 s on 16 vCPUs (AMD EPYC).", "PBEsol+U relaxation (26 atoms, 50 k-points, spin-polarised, 7 steps): 16 s on 16 vCPUs (AMD EPYC).", "PBEsol+U single point with band energies, 2 runs (26 atoms, 144 k-points, spin-polarised): 14 s (bands at 21 k-points) and 22 s (bands at 79 k-points) on 16 vCPUs (AMD EPYC).", "PBEsol+U DFPT permittivity and Born charges with their ground state (26 atoms, 60 k-points, further k-points of its own for the field's response, spin-polarised): 50 s on 16 vCPUs (AMD EPYC).", "phono3py and FourPhonon, phonon Boltzmann transport with three-phonon scattering and randomly sampled four-phonon processes, after a fit of force constants to given forces (26 atoms, 225 three-phonon q-points): 4.3 min on 16 vCPUs (AMD EPYC).", "Together these used 6.6 vCPU-hours."]}}